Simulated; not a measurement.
{"formula": "Mn2Te3O8", "space_group": "C2/c", "property": "electronic permittivity and Born charges", "method": {"name": "HSE06 perturbation theory, with the ions held, on the structure from r²SCAN+U (U = 1.7 eV on Mn), in its magnetic order", "program": "dft", "known_error": "In our tests of HSE06 on 15 magnetic insulators, beside four in which it gave no value or didn't finish, the electronic permittivity was typically 6% from the measured one, and no crystal's mean error was much over 10%, except in two compounds of Eu, whose values were 20 and 51% too high."}, "notes": ["The indices and the reflectance, at normal incidence, hold well below the gap and above the vibrations, and the polarisability is by Clausius and Mossotti's relation. A single permittivity is a mean over directions, and the single index and the reflectance follow from the mean electronic permittivity. The principal indices are listed lowest first, and the birefringence is their spread.", "Tensors have x along a and y in the plane of a and b, and a Born tensor is that of the atom at its site's listed position, with a row for each direction of the field. An element's sites are numbered in the structure's order.", "The structure's stability wasn't tested in HSE06.", "The values leave out spin–orbit coupling.", "The remaining notes are on the crystal's structure and ground state.", "In our tests on oxides, the gap in r²SCAN with a U missed measured ones by 0.5 eV on average, and was about as often too wide as too narrow.", "r²SCAN+U can choose the wrong magnetic order, or give one to a crystal that really has none."], "caution": "Some of these results are doubtful; see the notes after them.", "structure": {"cell": {"a": 12.933, "b": 5.411, "c": 11.917, "beta": 97.97}, "sites": [["Mn", "8f", 0.2294, 0.1991, 0.3511], ["Te", "4e", 0, 0.8606, 0.25], ["Te", "8f", 0.1378, 0.1878, 0.0573], ["O", "8f", 0.0762, 0.0756, 0.3528], ["O", "8f", 0.1157, 0.113, 0.6416], ["O", "8f", 0.1967, 0.3598, 0.1874], ["O", "8f", 0.239, 0.4848, 0.9722]], "relaxed_in": "r²SCAN+U (U = 1.7 eV on Mn)", "starting_structure": "a calculated one from the Materials Project"}, "values": {"electronic_permittivity": 3.75, "refractive_index": 1.94, "principal_refractive_indices": [1.853, 1.885, 2.064], "birefringence": 0.21, "reflectance_below_the_gap": 0.102, "electronic_polarisability_Å3_per_formula_unit": 23.6, "electronic_permittivity_tensor": [[3.84, 0, -0.35], [0, 3.43, 0], [-0.35, 0, 3.97]], "born_charges_e": [{"site": "Mn", "mean": 2.5, "tensor": [[2.33, 0.37, -0.02], [0.37, 2.7, 0.08], [0.27, -0.29, 2.45]]}, {"site": "Te1", "mean": 3.73, "tensor": [[5.16, 0, -1.55], [0, 1.42, 0], [-1.34, 0, 4.62]]}, {"site": "Te2", "mean": 3.71, "tensor": [[3.52, 1.58, -0.84], [0.99, 3.52, 0.14], [-0.9, -0.35, 4.09]]}, {"site": "O1", "mean": -1.87, "tensor": [[-2.19, -0.51, -0.43], [-0.2, -1.11, 0.16], [-0.41, -0.38, -2.3]]}, {"site": "O2", "mean": -2.28, "tensor": [[-2.66, 1.08, 1.58], [0.08, -1.87, -0.77], [1.0, -1.05, -2.31]]}, {"site": "O3", "mean": -1.81, "tensor": [[-1.18, -0.37, -0.04], [-0.6, -1.84, -0.58], [-0.47, -0.19, -2.42]]}, {"site": "O4", "mean": -2.11, "tensor": [[-2.4, -0.2, 0.51], [-0.25, -2.11, 0.33], [1.17, 0.29, -1.83]]}]}, "ground_state": {"method": "r²SCAN+U", "program": "dft", "energy_above_hull_meV_per_atom": 0, "magnetic_order": "antiferromagnetic"}, "notes_on_the_results": {"notes": ["The field's k-mesh was a little too coarse. So HSE06's response is corrected by half of the change that PBEsol+U shows from that mesh to a converged one, since HSE06's electronic permittivity changed by about that share in our tests. Uncorrected, the mean electronic permittivity is 3.73."]}, "run_times": {"this_property": ["HSE06 single point (52 atoms, 8 k-points, spin-polarised): 2.9 min on 16 vCPUs (Intel Xeon).", "HSE06 DFPT permittivity and Born charges with their ground state (52 atoms, 8 k-points, spin-polarised): 15 h on 32 vCPUs (AMD EPYC).", "PBEsol+U single point, 2 runs (52 atoms, spin-polarised): 49 s (12 k-points) and 82 s (48 k-points) on 4 vCPUs.", "PBEsol+U single point with band energies, 2 runs (52 atoms, 48 k-points, spin-polarised): 5 s (bands at 46 k-points) and 6 s (bands at 71 k-points) on one H100 GPU.", "PBEsol+U single point with band energies, 2 runs (52 atoms, 48 k-points, spin-polarised): 36 s (bands at 9 k-points) and 62 s (bands at 33 k-points) on 16 vCPUs (AMD EPYC).", "PBEsol+U DFPT permittivity and Born charges with their ground state (52 atoms, 8 k-points, spin-polarised): 1.8 min on one H100 GPU.", "PBEsol+U DFPT permittivity and Born charges with their ground state (52 atoms, 24 k-points, 64-point k-mesh for the field's response in a reduced basis, spin-polarised): 14 min on 32 vCPUs (AMD EPYC).", "Together these used 474 vCPU-hours and 1.9 min of an H100."]}}